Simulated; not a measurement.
{"formula": "Hf5Co2Ir", "space_group": "I4/mcm", "property": "plasma frequency and Fermi velocity", "method": {"name": "r²SCAN", "program": "The DFT code and BoltzTraP2 26.3.1", "known_error": "In our tests on 28 metals, its plasma frequencies missed the measured ones by 13% in the median and were mostly too high, most of all in the magnets Fe and FeSn, at 1.7 and 2.6 times the measured."}, "notes": ["BoltzTraP2 interpolated the bands from 1221 irreducible k-points. The sums over the Fermi surface are at 300 K, without spin–orbit coupling. The plasma frequency is Drude's, unscreened. All electrons are taken to have one mean free path λ, which isn't calculated. Correlations that make electrons heavier are left out.", "The remaining notes are on the crystal's structure and ground state.", "r²SCAN puts the magnetic metals Cr, Fe and Co too low in energy beside many of their compounds, so one that has been made can seem unstable, most of all where that element is among its competing phases."], "values": {"plasma_frequency_eV": 2.43, "rms_fermi_velocity_1e5_m_per_s": 2.37, "resistivity_times_mean_free_path_1e-16_ohm_m2": 20.9, "lowest_plasma_frequency_eV": 2.39, "highest_plasma_frequency_eV": 2.53, "resistivity_times_mean_free_path_along_best_axis_1e-16_ohm_m2": 20.1, "resistivity_times_mean_free_path_along_worst_axis_1e-16_ohm_m2": 21.3}, "structure": {"cell": {"a": 6.493, "c": 13.579}, "sites": [["Hf", "4c", 0, 0, 0], ["Hf", "16l", 0.1721, 0.6721, 0.1457], ["Co", "8h", 0.3697, 0.8697, 0], ["Ir", "4a", 0, 0, 0.25]], "relaxed_in": "r²SCAN", "starting_structure": "a calculated one from the Alexandria database"}, "ground_state": {"method": "r²SCAN", "program": "dft", "energy_above_hull_meV_per_atom": 87, "magnetic_order": "none"}, "notes_on_the_results": {"notes": ["The plasma frequency is 2.39 eV in the ab plane and 2.53 along c, with a root mean square of 2.43. On their own k-mesh, these sums have 0.72 states per eV and atom at the Fermi level.", "The resistivity times λ is 21.3 × 10⁻¹⁶ Ω m² in the ab plane and 20.1 along c, with a harmonic mean of 20.9."]}, "run_times": {"this_property": ["r²SCAN single point with band energies, 10 runs (16 atoms, 147 k-points): from 14 s (bands at 30 k-points) to 3.4 min (bands at 452 k-points) on 16 vCPUs, summing to 11 min.", "BoltzTraP2, band interpolation and Boltzmann transport, 5 runs (16 atoms, 10 bands): from 2 s (30 irreducible k-points) to 9 s (1,221 irreducible k-points) on 4 vCPUs (AMD EPYC), summing to 19 s.", "Together these used 3.0 vCPU-hours."]}}